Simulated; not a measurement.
{"formula": "AgGa3As2Se2", "space_group": "P-4m2", "property": "point defect", "of": {"defect": "C on As's site"}, "method": {"name": "HSE06 supercell at one k-point, with the atoms held where r²SCAN left them after a search in PBEsol, and corrected for its size", "program": "VASP 6.6.1, with our DFT code for the band gap and the permittivities, and pydefect 0.10.1 for the correction", "known_error": "Only two deep acceptors' levels were checked, which were 0.06 and 0.13 eV deeper than measured."}, "notes": ["Only the nearest neighbours are listed, so longer bonds may be left out.", "A shallow level's depth isn't the hybrid's own, since the model takes its mass and permittivity from the study in r²SCAN.", "The remaining notes are on the crystal's structure and ground state.", "r²SCAN puts Cu's and Ag's filled d levels too high, so such a compound's gap is typically 0.6 to 1.1 eV too narrow, and can close."], "caution": "Some of these results are doubtful; see the notes after them.", "structure": {"cell": {"a": 3.992, "c": 11.979}, "sites": [["Ag", "1a", 0, 0, 0], ["Ga", "1d", 0, 0, 0.5], ["Ga", "2f", 0.5, 0.5, 0.2637], ["As", "2g", 0, 0.5, 0.3815], ["Se", "2g", 0, 0.5, 0.855]], "relaxed_in": "r²SCAN", "starting_structure": "a calculated one, made by putting other elements into a structure from the Materials Project or the Crystallography Open Database and relaxing it with the learned potential PET-OMat"}, "values": {"host_band_gap_eV": 0.94, "stable_charges": [0, -1], "transition_levels": [{"charges": "0/-1", "above_valence_band_eV": 0.05, "below_conduction_band_eV": 0.89, "kind": "shallow acceptor"}]}, "ground_state": {"method": "r²SCAN", "program": "our DFT code", "energy_above_hull_meV_per_atom": 16, "magnetic_order": "none"}, "notes_on_the_results": {"notes": ["Charges from +1 to −1 were calculated, in a supercell of 64 atoms whose images lie 11.3 Å apart. There, at one mean-value k-point, away from Γ, VASP relaxed six defect structures with PBEsol, and then, with r²SCAN, the best at each charge that the defect held. A relaxation stops, often at its first step in the second functional, once it is predicted to gain under 4 meV more in the first or 8 meV in the second, and that gain is counted. One that runs out of steps may have up to 50 meV left. The size correction (after Kumagai and Oba) uses a static permittivity of 10.4 to 11.9 by axis, from our DFT code's perturbation theory with r²SCAN. That functional gives this crystal a direct gap of only 0.45 eV, so the permittivity is a rough one, from a coarse k-mesh that avoids the points of high symmetry.", "VASP then ran HSE06 on two of the defect's structures and on the perfect cell, with the atoms held. Those are the states that were stable in r²SCAN or might become so, and the hybrid hasn't tested any other charge. The valence-band top is the perfect cell's highest level, moved by r²SCAN's step from its k-point to the true top, and the gap of 0.9 eV is HSE06's by our DFT code.", "As the Fermi level rises through the gap, the defect's charge goes from 0 to −1. (0/−1) is shallow: no deeper state of its hole was found, and a hydrogen-like model with a calculated band mass of 0.5 free-electron masses binds it by roughly 0.053 eV. No positive state was found to be stable in the gap.", "Counting from the valence-band top, the study from r²SCAN's energies, in the same gap, has (0/−1) shallow, about 0.053 eV from the valence-band top by a hydrogen-like model.", "At a charge of −1, it has 4 Ga at 2.03 Å, where As had 4 Ga at 2.45 Å.", "In HSE06 some of the charge is in a band at a charge of 0, so that state is left out.", "These further numbers aren't settled. A state at a charge of 0 isn't counted, since some of the charge is in a band. If it is counted, then by HSE06's own states, at 0 and −1, (0/−1) lies 0.07 eV above the valence-band top. The energy of so spread a hole depends on the cell. At its one k-point, the perfect crystal's highest filled level lies 0.11 eV below the valence-band top, and the hole gains up to 0.09 eV by exchange with itself."]}, "run_times": {"this_property": ["Our DFT code, r²SCAN single point (8 atoms, 50 k-points): 8 s on 4 vCPUs (AMD EPYC).", "Our DFT code, HSE06 single point with band energies (8 atoms, 147 k-points, bands at 1 k-point): 65 s on 16 vCPUs (AMD EPYC).", "Our DFT code, HSE06 single point (8 atoms, 147 k-points): 44 s on 16 vCPUs (AMD EPYC).", "Our DFT code, r²SCAN single point with band energies (8 atoms, 150 k-points, bands at 4 k-points): 10 s on 4 vCPUs (AMD EPYC).", "Our DFT code, r²SCAN DFPT permittivity and Born charges with their ground state (8 atoms, 50 k-points): 4.7 min on 4 vCPUs (AMD EPYC).", "Our DFT code, r²SCAN DFPT Γ-point phonons with their ground state (8 atoms, 50 k-points): 18 min on 4 vCPUs (AMD EPYC).", "pydefect, finite-size charge corrections, 6 runs: 2 to 3 s each on 4 vCPUs, summing to 14 s.", "Its runs, timed or not, include those on the perfect crystal, and the semilocal search for the defect's structures."]}}